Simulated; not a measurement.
{"formula": "ScMoMn4", "space_group": "F-43m", "property": "altermagnetism and spin splitting", "method": {"name": "r²SCAN", "program": "dft", "known_error": "Its classing of a given order agreed with a second analysis for all 137 antiferromagnets in our tests, so it is as sure as the calculated order and structure."}, "notes": ["The remaining notes are on the crystal's structure and ground state.", "r²SCAN can give a metal moments that are too large, or that the real one lacks, and can choose the wrong order.", "r²SCAN's large moments on Mn made several metals' volumes over 5% too large in our tests."], "caution": "The crystal's structure or ground state is in some doubt; see the notes after the results.", "values": {"is_altermagnet": false, "largest_spin_moment_within_a_sphere_μB": 3.19, "best_other_order_less_best_altermagnet_meV_per_magnetic_atom": -50}, "structure": {"cell": {"a": 7.124}, "sites": [["Sc", "4a", 0, 0, 0], ["Mo", "4c", 0.25, 0.25, 0.25], ["Mn", "16e", 0.6248, 0.6248, 0.6248]], "relaxed_in": "r²SCAN", "starting_structure": "a calculated one from the Alexandria database"}, "ground_state": {"method": "r²SCAN", "program": "dft", "energy_above_hull_meV_per_atom": 118, "magnetic_order": "antiferromagnetic"}, "notes_on_the_results": {"notes": ["In the calculated order, spins are opposed in 2/3 of the Mn–Mn pairs at 2.52 Å. The real crystal's pattern can be another.", "It isn't an altermagnet, since a translation takes one spin's atoms to the other's, which makes the two spins' bands the same at every k-point. Of the orders that were searched, the best altermagnet lies 50 meV per Mn higher. That compares the best order of each sort on the structure and k-points of the search's rougher runs, and so leaves out what each gains by relaxing.", "The remaining notes are on the crystal's structure and ground state.", "In its magnetic order, a distortion strains the crystal by up to 1.4% and shifts atoms by up to 0.04 Å, which is averaged out in the structure that is given."]}}